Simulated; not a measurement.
{"material": "amorphous La₂Si₂O₇ on InAlAs₂", "family": "amorphous insulators on silicon, germanium and other cubic channels", "design": {"channel": "InAlAs2", "host": "Si", "guest": "La", "share": 0.5, "nitrogen": 0}, "what": "one cell of amorphous La₂Si₂O₇", "formula": "La18O63Si18", "method": "Quenched from the melt with the learned potential PET-MAD, which also gave the vibrations, and relaxed with its cell in r²SCAN (our DFT code). The gap with vibrations is from one snapshot, so its difference from the gap at rest is noisy. A gap is at Γ. It passes over one filled level for every 20 anions, and up to as many empty ones that are spread over fewer than ten atoms. The optical permittivity is from r²SCAN in VASP.", "check_against_measurements": {"summary": "This method failed its check, against internal photoemission from one group on 12 channels and photoemission from seven groups on silicon. Between channels, a change in the insulator's conduction edge over the channel's valence edge was 0.68 eV off (root mean square), where 0.5 was allowed and predicting no change gives 0.70. A change of insulator was 0.69 eV off for electrons, against 0.64, and 0.87 for holes, against 0.92. Without silica, both were about twice as far off as predicting no change. Against internal photoemission, the conduction edges of insulators other than silica lay 0.5 eV too low on silicon, on average, and 0.5 eV too high on germanium. Barriers for holes were 0.7 eV too high on average, and Al₂O₃'s and HfO₂'s on silicon 0.9 to 2.3 eV too high. Nine of the alloy channels weren't compared, SiGe among them. The channel's gap, which the barrier for electrons subtracts, is unchecked, as are the density, the permittivity and the bonds.", "properties": {}}, "caveats": ["By our own rule, a cell is partly crystallised if its cations' strongest Bragg peak is over half a perfect crystal's. Glassy ones have 0.15 to 0.4 of it, and some lie between.", "The hybrid's gaps of these glasses can miss those of real films by about 2 eV either way. Silica's is 9.9 eV against a measured 8.9 (Afanas'ev and Stesmans, 2000)."], "quench_ps": 14.4, "partly_crystallised": false, "density_g_cm3": 4.508, "optical_permittivity_zz": 3.163, "gap_ev": {"r2scan": 4.47, "hse06": 5.564, "dielectric_dependent_pbe0": 6.93, "dielectric_dependent_pbe0_with_vibrations": 6.592}, "cations": {"La": {"anions_around": 7.111, "median_bond_angstrom": 2.497}, "Si": {"anions_around": 4.0, "median_bond_angstrom": 1.63}}, "largest_force_left_ev_angstrom": 0.035, "structure_from_learned_potential": {"lattice_angstrom": [[11.376, 0.0, 0.0], [0.0, 11.376, 0.0], [0.0, 0.0, 11.376]], "sites_fractional": [["O", 0.7782, 0.6702, 0.2765], ["Si", 0.9172, 0.9564, 0.8479], ["O", 0.1546, 0.3239, 0.729], ["O", 0.8153, 0.3438, 0.193], ["Si", 0.3551, 0.4971, 0.6082], ["Si", 0.2482, 0.6784, 0.7667], ["O", 0.2507, 0.5648, 0.6785], ["Si", 0.085, 0.5698, 0.4432], ["O", 0.9101, 0.3701, 0.7641], ["O", 0.5946, 0.3179, 0.2144], ["La", 0.6761, 0.116, 0.2654], ["O", 0.0864, 0.2576, 0.5176], ["O", 0.2962, 0.0865, 0.5834], ["O", 0.115, 0.0245, 0.074], ["O", 0.9875, 0.7616, 0.6381], ["La", 0.1567, 0.428, 0.1509], ["La", 0.3215, 0.7251, 0.3696], ["La", 0.1283, 0.7385, 0.0495], ["O", 0.6944, 0.2093, 0.0362], ["La", 0.5377, 0.4864, 0.8888], ["O", 0.6296, 0.723, 0.7788], ["O", 0.3611, 0.1312, 0.0547], ["Si", 0.6905, 0.3293, 0.109], ["La", 0.3236, 0.9918, 0.1941], ["O", 0.5881, 0.1965, 0.4421], ["O", 0.683, 0.4539, 0.0425], ["O", 0.4235, 0.7986, 0.1625], ["O", 0.925, 0.8232, 0.3837], ["O", 0.3492, 0.3403, 0.1648], ["Si", 0.1509, 0.3573, 0.5935], ["Si", 0.3469, 0.2704, 0.0372], ["O", 0.9365, 0.0945, 0.4269], ["La", 0.832, 0.5853, 0.0986], ["O", 0.8289, 0.6394, 0.8851], ["O", 0.182, 0.0896, 0.851], ["O", 0.9491, 0.5914, 0.4091], ["O", 0.0246, 0.2726, 0.2936], ["O", 0.7711, 0.5175, 0.6653], ["O", 0.6751, 0.0093, 0.655], ["Si", 0.8551, 0.7007, 0.3936], ["Si", 0.112, 0.7989, 0.5886], ["La", 0.838, 0.9468, 0.5586], ["La", 0.0368, 0.2399, 0.876], ["O", 0.3143, 0.9316, 0.4167], ["O", 0.8401, 0.9934, 0.965], ["O", 0.9108, 0.8094, 0.0916], ["Si", 0.6096, 0.282, 0.5543], ["O", 0.8874, 0.1209, 0.1892], ["La", 0.4612, 0.4023, 0.3331], ["Si", 0.9281, 0.2536, 0.1811], ["O", 0.5269, 0.223, 0.6573], ["O", 0.7276, 0.9344, 0.1655], ["O", 0.6809, 0.354, 0.8133], ["O", 0.2221, 0.7916, 0.6793], ["O", 0.2908, 0.3761, 0.5568], ["O", 0.1742, 0.5265, 0.3449], ["O", 0.5117, 0.6452, 0.0218], ["Si", 0.7764, 0.3829, 0.7126], ["La", 0.5999, 0.6232, 0.5809], ["O", 0.2888, 0.6105, 0.1097], ["O", 0.114, 0.932, 0.5355], ["O", 0.917, 0.07, 0.7665], ["La", 0.9657, 0.5773, 0.7385], ["O", 0.0764, 0.4788, 0.5573], ["O", 0.4709, 0.5983, 0.2546], ["O", 0.6968, 0.9628, 0.4155], ["O", 0.0258, 0.5686, 0.091], ["La", 0.9999, 0.952, 0.2478], ["Si", 0.7985, 0.8893, 0.0554], ["O", 0.3976, 0.5668, 0.4925], ["O", 0.5061, 0.7857, 0.4678], ["O", 0.0467, 0.908, 0.8879], ["O", 0.5061, 0.0055, 0.2823], ["O", 0.1725, 0.8328, 0.2311], ["Si", 0.4231, 0.6555, 0.1304], ["O", 0.1595, 0.0948, 0.3786], ["La", 0.3499, 0.1826, 0.7684], ["O", 0.1421, 0.6979, 0.4865], ["Si", 0.2243, 0.0144, 0.4869], ["O", 0.5836, 0.4134, 0.5035], ["O", 0.7038, 0.8108, 0.9756], ["O", 0.3731, 0.6955, 0.8266], ["O", 0.4848, 0.0323, 0.8276], ["O", 0.2182, 0.3085, 0.9826], ["Si", 0.043, 0.1824, 0.407], ["La", 0.6633, 0.137, 0.8165], ["Si", 0.748, 0.7504, 0.8494], ["La", 0.5185, 0.0042, 0.5215], ["O", 0.4405, 0.3129, 0.935], ["La", 0.47, 0.8464, 0.9122], ["O", 0.9978, 0.3023, 0.0689], ["O", 0.7614, 0.7188, 0.4987], ["O", 0.7453, 0.2831, 0.6103], ["O", 0.2681, 0.8938, 0.9647], ["O", 0.1348, 0.6545, 0.8488], ["La", 0.6135, 0.8132, 0.2979], ["O", 0.8356, 0.85, 0.7902], ["Si", 0.1607, 0.9868, 0.9451], ["O", 0.4629, 0.4837, 0.697]]}, "structure_after_r2scan": {"lattice_angstrom": [[11.557, -0.073, -0.415], [-0.073, 11.181, 0.024], [-0.415, 0.024, 11.458]], "sites_fractional": [["O", 0.7714, 0.6698, 0.2669], ["Si", 0.9119, 0.95, 0.8539], ["O", 0.1563, 0.3267, 0.734], ["O", 0.8169, 0.3357, 0.1843], ["Si", 0.3539, 0.4979, 0.6023], ["Si", 0.2531, 0.6818, 0.7637], ["O", 0.2604, 0.5748, 0.6688], ["Si", 0.0779, 0.5734, 0.4459], ["O", 0.9126, 0.378, 0.7743], ["O", 0.6014, 0.3069, 0.2049], ["La", 0.6869, 0.112, 0.2702], ["O", 0.0761, 0.2618, 0.5224], ["O", 0.3032, 0.0881, 0.5834], ["O", 0.1239, 0.0366, 0.0708], ["O", 0.9889, 0.7746, 0.632], ["La", 0.1569, 0.4205, 0.1629], ["La", 0.3135, 0.7209, 0.3652], ["La", 0.1275, 0.7332, 0.0455], ["O", 0.6893, 0.2059, 0.023], ["La", 0.5366, 0.4952, 0.8851], ["O", 0.6329, 0.6994, 0.7798], ["O", 0.3642, 0.134, 0.0464], ["Si", 0.6888, 0.3234, 0.1004], ["La", 0.3265, 0.9962, 0.1895], ["O", 0.5924, 0.2012, 0.44], ["O", 0.6787, 0.455, 0.0437], ["O", 0.4231, 0.8008, 0.1628], ["O", 0.9171, 0.8271, 0.3818], ["O", 0.3533, 0.3368, 0.1701], ["Si", 0.1465, 0.3621, 0.5997], ["Si", 0.3446, 0.2762, 0.0374], ["O", 0.9319, 0.0969, 0.4218], ["La", 0.839, 0.5768, 0.1044], ["O", 0.8367, 0.6292, 0.8945], ["O", 0.1837, 0.0862, 0.8464], ["O", 0.9424, 0.592, 0.4064], ["O", 0.0201, 0.276, 0.2924], ["O", 0.7753, 0.5212, 0.6621], ["O", 0.6775, 0.0014, 0.6526], ["Si", 0.8485, 0.701, 0.3879], ["Si", 0.1116, 0.8065, 0.5854], ["La", 0.8405, 0.9497, 0.5599], ["La", 0.0443, 0.2417, 0.8765], ["O", 0.31, 0.9391, 0.4105], ["O", 0.8334, 0.9862, 0.9629], ["O", 0.91, 0.8122, 0.1025], ["Si", 0.6122, 0.2807, 0.5587], ["O", 0.8913, 0.1104, 0.1818], ["La", 0.4849, 0.3982, 0.3255], ["Si", 0.9283, 0.2472, 0.1736], ["O", 0.5306, 0.2171, 0.6531], ["O", 0.7144, 0.9308, 0.1556], ["O", 0.6844, 0.3624, 0.8132], ["O", 0.22, 0.801, 0.6828], ["O", 0.2808, 0.3752, 0.5618], ["O", 0.16, 0.5287, 0.3503], ["O", 0.499, 0.641, 0.0282], ["Si", 0.7787, 0.3881, 0.7195], ["La", 0.6001, 0.6241, 0.579], ["O", 0.2867, 0.6087, 0.1279], ["O", 0.1172, 0.9385, 0.526], ["O", 0.9103, 0.0662, 0.7729], ["La", 0.963, 0.5889, 0.7379], ["O", 0.0728, 0.4863, 0.5633], ["O", 0.4812, 0.6015, 0.2608], ["O", 0.6982, 0.9645, 0.416], ["O", 0.0308, 0.5636, 0.0931], ["La", 0.0099, 0.9466, 0.2541], ["Si", 0.7944, 0.8855, 0.0585], ["O", 0.3941, 0.5605, 0.4847], ["O", 0.5024, 0.7877, 0.4624], ["O", 0.0428, 0.9054, 0.8965], ["O", 0.5088, 0.0096, 0.2812], ["O", 0.1728, 0.8299, 0.2254], ["Si", 0.4217, 0.6539, 0.1367], ["O", 0.1549, 0.106, 0.3812], ["La", 0.3547, 0.1769, 0.7695], ["O", 0.1374, 0.7053, 0.485], ["Si", 0.2268, 0.0201, 0.483], ["O", 0.5887, 0.4157, 0.5101], ["O", 0.7065, 0.796, 0.975], ["O", 0.378, 0.7029, 0.8282], ["O", 0.4916, 0.031, 0.8313], ["O", 0.2119, 0.3133, 0.992], ["Si", 0.0376, 0.1869, 0.4079], ["La", 0.6729, 0.1345, 0.8126], ["Si", 0.7501, 0.7361, 0.8537], ["La", 0.5202, 0.0053, 0.515], ["O", 0.4266, 0.3282, 0.9366], ["La", 0.4679, 0.8525, 0.9288], ["O", 0.9951, 0.2987, 0.0668], ["O", 0.7558, 0.7163, 0.4861], ["O", 0.7469, 0.2799, 0.6215], ["O", 0.2666, 0.8938, 0.972], ["O", 0.1455, 0.6504, 0.8423], ["La", 0.6102, 0.8093, 0.2983], ["O", 0.836, 0.8357, 0.7933], ["Si", 0.1618, 0.9892, 0.9465], ["O", 0.4652, 0.4827, 0.6913]]}, "run_times": ["r²SCAN and HSE06 on the channel's crystal in our DFT code (8 atoms): 322 s on 16 vCPUs (Intel Xeon).", "melt, quench and vibrations of the glass with PET-MAD, 6 runs (99 atoms): 2,179 to 2,580 s each on 4 vCPUs (AMD EPYC).", "r²SCAN relaxation of the glass in our DFT code, 6 runs (99 atoms): 121 to 336 s each on 16 vCPUs (AMD EPYC, Intel Xeon).", "levels of the glass in our DFT code, once with HSE06 and twice with dielectric-dependent PBE0, 6 runs (99 atoms): 197 to 767 s each on 16 vCPUs (AMD EPYC, Intel Xeon).", "melt and quench of the insulator on the channel with PET-MAD, 10 runs (243 atoms): 858 to 1,588 s each on 16 vCPUs (AMD EPYC, Intel Xeon).", "r²SCAN relaxation of the stack in our DFT code, 10 runs (243 atoms): 388 to 1,106 s each on 16 vCPUs (AMD EPYC, Intel Xeon)."]}